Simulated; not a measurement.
{"formula": "Ag4HfTe4", "space_group": "I-42m", "property": "Seebeck coefficient against doping and temperature", "of": {"carriers": "holes"}, "method": {"name": "Boltzmann equation at a constant relaxation time, on HSE06's bands with spin–orbit coupling, as our own script fitted them to its levels and r²SCAN's", "program": "The DFT code and BoltzTraP2 26.3.1", "known_error": "In our only tests with gaps over 1 eV in r²SCAN, on three oxides and TiCoSb, whose gaps reach 2.2 eV, it fell short of all 14 measured coefficients, typically by a third."}, "notes": ["BoltzTraP2 interpolated the bands from 182 k-points that symmetry leaves distinct, and misses further points near the edges by about 3 meV.", "Each mass is that of one parabolic band with as many holes and the same conductivity or Seebeck coefficient.", "The values without an axis are for grains of all orientations side by side.", "While one sign of carrier conducts, the coefficient depends on how the relaxation time changes with energy, and not on its length. The second set of values has scattering in proportion to the density of states, which in doped crystals missed measurements by more, nearly always falling short, and sometimes had the wrong sign.", "The highest power factor is sought among the dopings of 10¹⁷ to 10²¹ per cm³ that give the coefficient the carriers' own sign, and leave the Fermi level within 0.5 eV of the gap.", "Doping only moves the Fermi level in the static crystal's bands, which is crude at 10²¹ per cm³. Phonon drag and polarons are left out, and whether the crystal can be so doped or so heated isn't calculated.", "The remaining notes are on the crystal's structure and ground state.", "r²SCAN+rVV10 puts Cu's and Ag's filled d levels too high, so such a compound's gap is typically 0.6 to 1.1 eV too narrow, and can close.", "With spin–orbit coupling a gap in r²SCAN+rVV10 is usually too narrow, so it needn't be nearer the real one than the gap without."], "structure": {"cell": {"a": 6.438, "c": 12.875}, "sites": [["Ag", "4c", 0, 0.5, 0], ["Ag", "4e", 0, 0, 0.2443], ["Hf", "2a", 0, 0, 0], ["Te", "8i", 0.2494, 0.2494, 0.1236]], "relaxed_in": "r²SCAN+rVV10", "starting_structure": "a calculated one from the Alexandria database"}, "values": {"net_doping_per_cm3": [1e+18, 1e+19, 1e+20, 1e+21], "seebeck_coefficient_microvolt_per_K": {"300 K": [502, 308, 143, 54], "600 K": [622, 425, 238, 100], "900 K": [694, 496, 303, 137]}, "seebeck_coefficient_with_scattering_by_density_of_states_microvolt_per_K": {"300 K": [429, 236, 76, -20], "600 K": [534, 337, 152, 11], "900 K": [603, 405, 212, 51]}, "seebeck_coefficient_by_axis_microvolt_per_K": {"a": {"300 K": [509, 315, 152, 49], "600 K": [627, 430, 241, 93], "900 K": [693, 495, 301, 130]}, "c": {"300 K": [483, 288, 114, 78], "600 K": [603, 406, 224, 129], "900 K": [698, 500, 311, 164]}}, "conductivity_over_relaxation_time_1e18_per_ohm_m_s": {"300 K": [0.035, 0.35, 3.1, 19], "600 K": [0.026, 0.26, 2.4, 16], "900 K": [0.019, 0.19, 1.8, 14]}, "conductivity_over_relaxation_time_by_axis_1e18_per_ohm_m_s": {"a": {"300 K": [0.039, 0.39, 3.6, 24], "600 K": [0.031, 0.31, 2.9, 20], "900 K": [0.023, 0.23, 2.2, 16]}, "c": {"300 K": [0.027, 0.27, 2.1, 9.2], "600 K": [0.017, 0.17, 1.5, 9.3], "900 K": [0.012, 0.12, 1.1, 8.7]}}, "fermi_level_below_the_valence_band_top_eV": {"300 K": [-0.09, -0.03, 0.06, 0.21], "600 K": [-0.24, -0.12, 0.01, 0.18], "900 K": [-0.44, -0.26, -0.07, 0.15]}, "conductivity_mass_in_electron_masses": {"300 K": [0.8, 0.82, 0.91, 1.5], "600 K": [1.1, 1.1, 1.2, 1.7], "900 K": [1.5, 1.5, 1.5, 2.0]}, "seebeck_mass_in_electron_masses": {"300 K": [1.1, 1.1, 1.2, 1.8], "600 K": [1.4, 1.4, 1.4, 1.8], "900 K": [1.6, 1.6, 1.6, 1.8]}, "highest_power_factor_over_relaxation_time_1e10_W_per_m_K2_s": {"300 K": 6.5, "600 K": 18, "900 K": 27}, "doping_at_that_power_factor_per_cm3": {"300 K": 2e+20, "600 K": 5e+20, "900 K": 7e+20}, "seebeck_coefficient_at_that_power_factor_microvolt_per_K": {"300 K": 120, "600 K": 137, "900 K": 161}, "gap_of_these_bands_eV": 2.18}, "ground_state": {"method": "r²SCAN+rVV10", "program": "dft", "energy_above_hull_meV_per_atom": 60, "magnetic_order": "none"}, "notes_on_the_results": {"notes": ["The bands are r²SCAN's, corrected by a fit to HSE06's own levels at 35 k-points. Near the edges the fit misses a point that is left out of it by about 5 meV, on average.", "The bands have a gap of 2.18 eV, against a gap of 1.76 eV in r²SCAN with spin–orbit coupling.", "Within 0.3 eV of their top, the valence bands have maxima at a point near k = (0.46, 0.46, 0) (4 valleys, in one spin–orbit branch), at Γ (one valley, 0.20 eV lower), at a point near k = (0.46, 0.46, 0) (4 valleys, in one spin–orbit branch, 0.22 eV lower) and at Γ (one valley, 0.29 eV lower). Here k is in the reciprocal axes of the conventional cell. Valleys with a barrier of under 15 meV between them count as one. Where the coupling parts the spins, a valley that is named for a point may lie beside it."]}, "run_times": {"this_property": ["r²SCAN single point, 2 runs (9 atoms): 9 s (32 k-points) and 25 s (147 k-points) on 4 vCPUs (AMD EPYC).", "r²SCAN single point with band energies, 3 runs (9 atoms, 32 k-points): from 15 s (bands at 12 k-points) to 23 s (bands at 37 k-points) on 4 vCPUs (AMD EPYC), summing to 55 s.", "r²SCAN+SOC single point with band energies, 5 runs (9 atoms, 32 k-points): from 22 s (bands at 20 k-points) to 39 s (bands at 47 k-points) on 16 vCPUs (AMD EPYC), summing to 2.6 min.", "r²SCAN+SOC single point with band energies, 4 runs (9 atoms, 32 k-points): from 30 s (bands at 5 k-points) to 39 s (bands at 9 k-points) on 4 vCPUs (AMD EPYC), summing to 2.3 min.", "Gaussian-process model of a hybrid's correction to the bands, 3 runs: 2 to 3 s each on 4 vCPUs (AMD EPYC), summing to 7 s.", "HSE06+SOC single point with band energies, 3 runs (9 atoms, 16 k-points, light settings): from 2.6 min (bands at 12 k-points) to 2.7 min (bands at 9 k-points) on 16 vCPUs (AMD EPYC), summing to 8.0 min.", "BoltzTraP2, band interpolation and Boltzmann transport (9 atoms, 18 bands, 182 irreducible k-points): 16 s on 4 vCPUs (AMD EPYC).", "BoltzTraP2, band interpolation and search for valleys (9 atoms, 18 bands, 182 irreducible k-points): 14 s on 4 vCPUs (AMD EPYC).", "Together these used 3.1 vCPU-hours."]}}